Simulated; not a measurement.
{"formula": "Pb3O4", "space_group": "P4_2/mbc", "property": "relaxed structure and ground state", "method": {"name": "r²SCAN+D4", "program": "dft", "in_general": "The crystal is relaxed with density functional theory in a plane-wave PAW code, using r²SCAN+D4, with spin. That is r²SCAN, a meta-GGA functional, with the D4 correction for dispersion forces. DFT starts from a learned potential's guess (PET-MAD or PET-OMat) where that lies near the starting structure, and from the starting structure too where the guess goes far. A few collinear magnetic orders are tried wherever a moment survives, and the relaxation keeps the starting symmetry unless such an order lowers it. All this is at 0 K, for perfectly ordered crystals, without zero-point energy, spin–orbit coupling or a Hubbard U. D4 adds an attraction between pairs of atoms, whose strength goes by their elements, their numbers of neighbours and their estimated charges, and a term for triples. For many elements the pairs' strength can change abruptly with the number of neighbours, which put steps of up to 40 meV per atom in the energies of their measured crystals as we scaled the cells. Such steps turned up with Be, Na, Mg, K, Ca, Cr, Mn, Fe, Co, Ni, Rb, Sr, Tc, Ru, Pd, In, Sn, Cs, Ba, Eu, Re, Os, Tl and Pb, though seldom with some of them. Smaller ones, of up to about 7 meV per atom, also turned up with some of the other elements, most often Mo and W.", "caveats": ["Spin–orbit coupling, which is left out, may narrow this gap. In our tests on 186 insulators with lead, pooled over methods from PBE and r²SCAN to hybrids and G₀W₀, it took 0.3 eV off the gap in the median, and up to 1.4."]}, "notes": ["The dispersion term of r²SCAN+D4 can change abruptly with an atom's number of neighbours. As we scaled measured crystals' cells, this put steps of up to 13 meV per atom in the energies of some with Pb. We didn't check this crystal or its elements' references for such a step. One could make its cell and energy wrong."], "values": {"volume_Å3_per_atom": 18.84, "density_g_per_cm3": 8.63, "formation_energy_eV_per_atom": -1.199, "band_gap_eV": 1.52, "least_direct_gap_eV": 1.61, "magnetic_order": "none"}, "structure": {"cell": {"a": 8.939, "c": 6.601}, "sites": [["Pb", "4d", 0, 0.5, 0.25], ["Pb", "8h", 0.1462, 0.1632, 0], ["O", "8g", 0.3292, 0.8292, 0.25], ["O", "8h", 0.0955, 0.6329, 0]], "relaxed_in": "r²SCAN+D4", "starting_structure": "a measured one from the Crystallography Open Database", "before_relaxation": {"space_group": "P4_2/mbc", "cell": {"a": 8.811, "c": 6.563}, "sites": [["Pb", "4d", 0, 0.5, 0.25], ["Pb", "8h", 0.14, 0.163, 0], ["O", "8g", 0.329, 0.829, 0.25], ["O", "8h", 0.096, 0.637, 0]]}}, "measured": ["Measured at 293 K: a = 8.811 Å and c = 6.563 Å (Gavarri and Weigel, Journal of Solid State Chemistry, 1975; COD 9012124). The relaxed volume is 3.5% larger. In the measured cell, the relaxed fractional coordinates put every atom within 0.06 Å of its measured place."], "notes_on_the_results": {"notes": ["Relaxed Pb₃O₄: space group P4_2/mbc, 28 atoms in the primitive cell, 18.84 Å³ per atom, 8.63 g/cm³", "Neighbours: Pb1 has 6 O (2 at 2.16 and 4 at 2.21 Å) [PbO₆ octahedron, angles 83 to 98°]. Pb2 has 4 O (2 at 2.23, 1 at 2.33 and 1 at 2.83 Å) [PbO₃ trigonal pyramid]. O1 has 3 Pb (1 at 2.16 and 2 at 2.23 Å). O2 has 4 Pb (2 at 2.21, 1 at 2.33 and 1 at 2.83 Å). The shortest Pb–Pb distance is 3.30 Å.", "Formation energy: −1.199 eV per atom, from fcc Pb (space group Fm-3m) and O₂ molecules.", "Magnetism: no moments survive from a start with parallel spins.", "Band gap (r²SCAN+D4): 1.52 eV, indirect, from M to Γ. The least direct gap is 1.61 eV, at Γ. Spin–orbit coupling, which is left out, may narrow this gap. In our tests on 186 insulators with lead, pooled over methods from PBE and r²SCAN to hybrids and G₀W₀, it took 0.3 eV off the gap in the median, and up to 1.4."]}, "run_times": {"this_calculation": ["r²SCAN+D4 single point, 2 runs (28 atoms): 40 s (72 k-points) and 67 s (16 k-points, spin-polarised) on 4 vCPUs (Intel Xeon).", "r²SCAN+D4 relaxation (28 atoms, 16 k-points, 5 steps): 29 s on 4 vCPUs (AMD EPYC).", "r²SCAN+D4 single point with band energies, 2 runs (28 atoms, 16 k-points): 7 s (bands at 22 k-points) and 12 s (bands at 59 k-points) on 16 vCPUs (AMD EPYC).", "Together these used 14 vCPU-minutes."]}}